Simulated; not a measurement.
{"formula": "AlAs", "space_group": "P6_3/mmc", "property": "Seebeck coefficient against doping and temperature", "of": {"carriers": "holes"}, "method": {"name": "Boltzmann equation at a constant relaxation time, on r²SCAN's bands with spin–orbit coupling", "program": "The DFT code and BoltzTraP2 26.3.1", "known_error": "In our tests on six undoped semimetals at 300 K, it had the wrong sign in four, and missed the measured coefficients by 9 to 177 μV/K. In later tests with the DFT code on ScAs and WSi₂, whose bands overlap by over 1 eV, it had the right signs, and missed their small coefficients by up to 7 μV/K. Our only test on a doped crystal whose bands overlap by over 0.1 eV in r²SCAN was Cu₃SbSe₄, which is really a semiconductor, and there it missed measured coefficients by up to 340 μV/K."}, "notes": ["Each mass is that of one parabolic band with as many holes and the same conductivity or Seebeck coefficient. Those are of the holes alone, and count the undoped crystal's own among them.", "The values without an axis are for grains of all orientations side by side.", "While one sign of carrier conducts, the coefficient depends on how the relaxation time changes with energy, and not on its length. The second set of values has scattering in proportion to the density of states, which in doped crystals missed measurements by more, nearly always falling short, and sometimes had the wrong sign. Among undoped semimetals it had the measured sign in CoSi, NbP, NbAs, TaAs and ScAs, but on r²SCAN's bands not in Fe₂VAl.", "Doping only moves the Fermi level in the static crystal's bands, which is crude at 10²¹ per cm³. Phonon drag and polarons are left out, and whether the crystal can be so doped or so heated isn't calculated.", "The remaining notes are on the crystal's structure and ground state.", "A real form can lie above another if it is made at high pressure or temperature. DFT can also misrank two forms, as r²SCAN puts rutile above anatase, and hcp Co above bcc."], "caution": "Some of these results are doubtful; see the notes after them.", "values": {"seebeck_coefficient_microvolt_per_K": null}, "structure": {"cell": {"a": 3.761, "c": 5.902}, "sites": [["Al", "2a", 0, 0, 0], ["As", "2c", "1/3", "2/3", 0.25]], "relaxed_in": "r²SCAN", "starting_structure": "a calculated one from the Materials Project"}, "ground_state": {"method": "r²SCAN", "program": "dft", "energy_above_hull_meV_per_atom": 318, "magnetic_order": "none"}, "notes_on_the_results": {"notes": ["The interpolation misses further points by about 15 meV and puts a band edge 79 meV beyond every calculated level, which is more than our check allows. So the figures are only a guide, and aren't counted as this crystal's values.", "The undoped crystal's own electrons and holes change the coefficient by 10 μV/K or more up to 10²⁰ per cm³ at 300 K, up to 10²¹ at 600 K and up to 10²¹ at 900 K, and the second set's often at heavier doping and lower temperature too. Those values hang on the overlap, and on giving electrons and holes the same relaxation time. r²SCAN can close a real gap.", "The bands have an overlap of 2.30 eV, against an overlap of 2.29 eV without spin–orbit coupling. A narrow gap or an overlap can change much with the method, and these results with it.", "Within 0.3 eV of their top, the valence bands have maxima at Γ (one valley).", "BoltzTraP2 interpolated the bands from 697 k-points that symmetry leaves distinct, and misses further points in and around the overlap by about 14 meV.", "If the real crystal has a gap, even HSE06 may leave it too narrow or closed, since the structure was relaxed without one, which can move the bonds that set it.", "The undoped values hang on the overlap, and the coefficient above all on the assumption that electrons and holes have the same relaxation time. At 300, 600 and 900 K the two sets disagree even in its sign, so the bands alone don't settle it.", "The highest power factor is sought among the dopings of 10¹⁷ to 10²¹ per cm³ that give the coefficient the carriers' own sign, and leave the Fermi level within 0.5 eV of the overlap. At 300, 600 and 900 K it is still rising at one of those limits. At 300, 600 and 900 K its coefficient is under 100 μV/K in size, so the carriers' own conduction of heat would leave a poor thermoelectric.", "The remaining notes are on the crystal's structure and ground state.", "The crystal lies 318 meV per atom above another structure of this formula, a measured one (COD 1540257) in space group F-43m."]}, "run_times": {"this_property": ["r²SCAN+SOC single point with band energies (4 atoms, 847 k-points, bands at 56 k-points): 15 s on 4 vCPUs (AMD EPYC).", "r²SCAN+SOC single point with band energies, 3 runs (4 atoms, 847 k-points): from 8 s (bands at 149 k-points) to 12 s (bands at 287 k-points) on 16 vCPUs (AMD EPYC), summing to 31 s.", "BoltzTraP2, band interpolation and Boltzmann transport (4 atoms, 7 bands, 697 irreducible k-points): 99 s on 4 vCPUs (AMD EPYC).", "BoltzTraP2, band interpolation and search for valleys (4 atoms, 7 bands, 697 irreducible k-points): 82 s on 4 vCPUs (AMD EPYC).", "Together these used 21 vCPU-minutes."]}}